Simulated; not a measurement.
{"formula": "GeNb2Se6", "space_group": "C2/m", "property": "optical response and colour of a metal", "method": {"name": "r²SCAN+rVV10", "program": "dft", "known_error": "In our tests on 21 metals, its reflectance near 633 nm missed the measured one by 4 percentage points in the median, but by 19 to 28 in copper, TiN and AuAl₂, and in an earlier test by 38 in VN."}, "notes": ["The spectrum is that of independent particles, without local fields or spin–orbit coupling. The free electrons' damping isn't calculated, but taken as 0.1 eV. The transitions between bands are smeared by 0.1 eV, and their lifetimes, which would smooth peaks and dips, are left out.", "A reflectance is a flat surface's at normal incidence, and the colour is that of its mirror reflection in daylight. They and ε are means over polarisations. The film is free-standing and has that mean ε, and the sunlight is AM1.5G. The sphere is far smaller than the wavelength, and a value for a range is a mean over photon energy.", "Local fields would change ε most for light polarised perpendicular to its layers.", "The lowest plasmon is taken as the first energy at which ε₁ rises through zero with an ε₂ under 2, or under 5 if that zero is sharp. The strongest peak of energy loss can lie far higher."], "values": {"unscreened_plasma_energy_of_free_electrons_eV": 3.02, "least_unscreened_plasma_energy_over_polarisations_eV": 0.59, "polarisation_of_plasmon_and_onset": "in the direction in which the crystal conducts best", "lowest_plasmon_eV": 7.72, "interband_onset_eV": null, "reflectance_percent": {"450 nm": 37, "550 nm": 36, "633 nm": 37, "650 nm": 38}, "permittivity_at_633_nm": {"ε1": 7.3, "ε2": 10}, "interband_ε2": {"0.5 eV": 9.7, "0.75 eV": 6.5, "1 eV": 9.7, "1.25 eV": 10, "1.5 eV": 13, "2 eV": 10, "3 eV": 9.8, "5 eV": 14}, "colour_CIELAB": {"L*": 67, "a*": 0, "b*": -2, "C*": 2}, "sunlight_absorbed_by_an_opaque_piece_percent": 58, "daylight_through_a_10_nm_film_percent": 39, "width_of_hyperbolic_range_eV": 0.49, "absorption_of_a_small_sphere_in_water_um2_per_um3": {"400 to 700 nm": 12, "700 to 1350 nm": 6.0}, "mean_interband_ε2_from_800_to_2500_nm": 9.5}, "structure": {"cell": {"a": 12.516, "b": 3.356, "c": 10.666, "beta": 112.45}, "sites": [["Ge", "2a", 0, 0, 0], ["Nb", "4i", 0.3113, 0, 0.7017], ["Se", "4i", 0.018, 0, 0.257], ["Se", "4i", 0.2284, 0, 0.1352], ["Se", "4i", 0.3415, 0, 0.4574]], "relaxed_in": "r²SCAN+rVV10", "starting_structure": "a calculated one from the Alexandria database"}, "ground_state": {"method": "r²SCAN+rVV10", "program": "dft", "energy_above_hull_meV_per_atom": 122, "magnetic_order": "none"}, "notes_on_the_results": {"notes": ["The free electrons' plasma energy is 3.02 eV (4.4 along b, 2.8 at 34° from c and 0.6 at 11° from a). The plasmon is given for light polarised in the direction in which the crystal conducts best. That polarisation's ε₁ first rises through zero at 1.70 eV, but with an ε₂ of 8.7 that is too damped to count as a plasmon. The lowest zero that is sharp, or has little loss, is the plasmon at 7.72 eV.", "Up to 8 eV, the mean ε₂ of the transitions between bands has local peaks of 13 at 1.5 eV, 11 at 2.6 eV and 14 at 4.9 eV. For light polarised in the direction in which the crystal conducts best, the ε₂ of the transitions between bands is already over 1 at 0.3 eV, the lowest energy that is looked at, so no onset is given. A clear window, in which it stays under 1 just above the plasmon, is looked for only where the plasmon lies under 5 eV.", "At 633 nm, by axis, ε is 2.4 + 6.2i along b, 6.4 + 18i at 50° from c and 13 + 6.6i at 28° from a. Depending on the polarisation, the reflectance runs from 29 to 48%, a contrast of 19 points.", "The absorption of a small sphere of it in water has no strong, clear peak between 0.5 and 5 eV, but rises to 33 μm² per μm³ by 5 eV. The sphere's plasmon needs ε₁ near −3.5 and a small ε₂.", "From 0.3 eV, the lowest energy that is looked at, to 0.79 eV the crystal is hyperbolic: ε₁ is negative for one polarisation and positive for another, and in both larger in size than ε₂. The loss matters least at 0.30 eV, where ε is −162 + 80i along b and 9.7 + 1.5i at 11° from a. Its upper end is set by the negative ε₁, and just beyond it ε is −17 + 17i along b."]}, "run_times": {"this_property": ["r²SCAN+rVV10 single point with independent-particle optics (9 atoms, 320 k-points, 138 bands, k·p interpolation between the k-points): 66 s on 16 vCPUs (Intel Xeon)."]}}